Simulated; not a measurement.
{"formula": "Cu3VTe3S", "space_group": "R3m", "property": "point defect", "of": {"defect": "Mo on V's site"}, "method": {"name": "HSE06 supercell at one k-point, with the atoms held where r²SCAN left them after a search in PBEsol, and corrected for its size", "program": "VASP 6.6.1, with our DFT code for the band gap and the permittivities, our DFT code for the step to the valence-band top, and pydefect 0.10.1 for the correction", "known_error": "Twenty donors' levels were 0.13 eV from measured ones on average, but the eight deeper than 0.1 eV were 0.3 off and the worst 1.2. Any check of this hybrid's levels against measurement, here or in the notes, used r²SCAN's step from the supercell's highest filled level to the valence-band top. None was repeated with the hybrid's own step, which is used here. That step is calculated in our DFT code, and is taken to be the same in VASP."}, "notes": ["Charges from +1 to −1 were calculated, in a supercell of 48 atoms whose images lie 9.9 Å apart. There, at one mean-value k-point, away from Γ, VASP relaxed eleven defect structures with PBEsol, and then, with r²SCAN, the best at each charge that the defect held. A relaxation stops, often at its first step in the second functional, once it is predicted to gain under 4 meV more in the first or 8 meV in the second, and that gain is counted. One that runs out of steps may have up to 50 meV left. The size correction (after Kumagai and Oba) uses a static permittivity of 9.6 to 10.3 by axis.", "Each charge's spin was chosen at a k-point that splits degenerate levels, and in PBEsol unless another came close there, so a higher one may be the true one. Only the nearest neighbours are listed, so longer bonds may be left out.", "The remaining notes are on the crystal's structure and ground state.", "r²SCAN puts Cu's and Ag's filled d levels too high, so such a compound's gap is typically 0.6 to 1.1 eV too narrow, and can close."], "caution": "Some of these results are doubtful; see the notes after them.", "values": {"host_band_gap_eV": 1.05, "stable_charges": [1, 0, -1], "further_charges_may_be_stable": true, "transition_levels": [{"charges": "+1/0", "above_valence_band_eV": 0.4, "below_conduction_band_eV": 0.64}, {"charges": "0/-1", "above_valence_band_eV": 0.58, "below_conduction_band_eV": 0.47}]}, "structure": {"cell": {"a": 8.055, "c": 10.308}, "sites": [["Cu", "9b", 0.1599, 0.8401, 0], ["V", "3a", 0, 0, 0.1677], ["Te", "9b", 0.1727, 0.8273, 0.2496], ["S", "3a", 0, 0, 0.9538]], "relaxed_in": "r²SCAN", "starting_structure": "a calculated one, made by putting other elements into a structure from the Materials Project or the Crystallography Open Database and relaxing it with the learned potential PET-OMat"}, "ground_state": {"method": "r²SCAN", "program": "our DFT code", "energy_above_hull_meV_per_atom": 3, "magnetic_order": "none"}, "notes_on_the_results": {"notes": ["VASP then ran HSE06 on four of the defect's structures and on the perfect cell, with the atoms held. Those are the states that were stable in r²SCAN or might become so, with any other spin that lay lowest in PBEsol but that neither of the two could hold, and the hybrid hasn't tested any other charge. The valence-band top is the perfect cell's highest level, moved by HSE06's own step from its k-point to the true top, and the gap of 1.0 eV is HSE06's by our DFT code. These values leave out spin–orbit coupling, which narrows the ground state's gap by 0.04 eV. The step from the perfect cell's highest filled level to the valence-band top is 0.36 eV, by two HSE06 runs in our DFT code on r²SCAN's structures: the perfect supercell at its one k-point, and the crystal's own cell on a k-mesh. Having only one k-point shifts that level, usually downwards through the exact exchange, and counting the step from it cancels that error.", "As the Fermi level rises through the gap, the defect's charge goes from +1 to 0, then −1. (+1/0) lies 0.40 eV above the valence-band top and 0.64 eV below the conduction-band bottom. (0/−1) lies 0.58 eV above the valence-band top and 0.47 eV below the conduction-band bottom.", "Counting from the valence-band top, the study from r²SCAN's energies, in the same gap, has (+1/0) at 0.56 eV.", "At a charge of +1, it has 1 S at 2.26 Å and 3 Te at 2.59 Å, where V had 1 S at 2.20 Å and 3 Te at 2.55 Å. At a charge of 0, with one unpaired electron and 52% of the atoms' spin on one Mo, it has 1 S at 2.28 Å and 3 Te at 2.60 Å, where V had 1 S at 2.20 Å and 3 Te at 2.55 Å. At a charge of −1, with two unpaired electrons and 79% of the atoms' spin on one V and one Mo, it has 1 S at 2.29 Å and 3 Te at 2.64 Å, where V had 1 S at 2.20 Å and 3 Te at 2.55 Å.", "Where Mo has a partly filled d or f shell, its levels are less sure, since its structures and spins come from semilocal functionals, and a hybrid too can misplace such a shell. At a charge of −1 the extra electrons spread widely from each of the search's usual starting structures that settled in PBEsol, whose conduction band lies too low. So four distorted starting structures were relaxed again at a k-point where that band lies 0.11 eV higher. None gave a settled structure with those electrons localised in the gap. A DX centre isn't ruled out.", "The charge 0 is stable by only 0.09 eV, which is within this method's error, so it may not be stable at all."]}, "run_times": {"this_property": ["Our DFT code, HSE06 single point with band energies (8 atoms, 108 k-points, bands at 5 k-points): 1.9 min on 16 vCPUs (Intel Xeon).", "Our DFT code, HSE06 single point (8 atoms, 108 k-points): 52 s on 16 vCPUs (Intel Xeon).", "Our DFT code, r²SCAN single point with band energies (8 atoms, 108 k-points, bands at 4 k-points): 13 s on 4 vCPUs (Intel Xeon).", "Our DFT code, r²SCAN DFPT Γ-point phonons, permittivity and Born charges with their ground state (8 atoms, 112 k-points, 250-point k-mesh for the density and further k-points of its own for the field's response): 66 s on 16 vCPUs (AMD EPYC).", "pydefect, finite-size charge corrections, 17 runs: 2 to 4 s each on 4 vCPUs, summing to 52 s.", "Our DFT code, HSE06 single point of the perfect supercell for the step to the valence-band top (48 atoms, 1 k-point): 29 s on 16 vCPUs (Intel Xeon).", "Our DFT code, HSE06 single point with band edges for the step to the valence-band top (8 atoms, 125 k-points): 27 s on 16 vCPUs (Intel Xeon).", "Its runs, timed or not, include those on the perfect crystal, and the semilocal search for the defect's structures."]}}